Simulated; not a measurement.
{"formula": "MnSe2O5", "space_group": "Pbcn", "property": "relaxed structure and formation energy", "method": {"name": "r²SCAN+U (U = 1.7 eV on Mn)", "program": "dft", "known_error": "On oxides and halides with a U in our tests, it missed measured formation enthalpies by 0.03 eV per atom and volumes by 1% on average. Its competing phases and elements may have used any of our builds. Put on one zero, their energies agreed within 0.13 meV per atom in nine of ten, but about one magnetic run in fifty ended in another state."}, "notes": ["A learned potential took the relaxation's first steps, and DFT finished it. No distortion of lower symmetry was looked for, except any that an order of spins or orbitals brings, so the crystal may be unstable against one.", "The hull is built from a list of measured and predicted phases of these elements, in the same method. Most of those were relaxed by a learned potential and then loosely by DFT, which in a few left the potential's cell as it was.", "The energies of the metals with a U, and of O₂, F₂ and Cl₂, each have a shift that is fitted to measured formation enthalpies.", "A label such as O1 counts that element's sites, in the structure's order.", "The formation energy is relative to Mn's fitted energy, trigonal Se and O₂'s fitted energy.", "In our tests on oxides of divalent Mn or Ni, the gap in r²SCAN with a U was mostly too narrow, by up to 1.8 eV.", "r²SCAN+U can choose the wrong magnetic order, or give one to a crystal that really has none."], "values": {"formation_energy_eV_per_atom": -1.236, "energy_above_hull_meV_per_atom": 0, "band_gap_eV": 2.62, "gap_is_direct": false, "least_direct_gap_eV": 2.77, "density_g_per_cm3": 4.22, "volume_Å3_per_atom": 14.4, "magnetic_order": "antiferromagnetic", "kind_of_order_is_decided_in_this_method": true, "net_moment_μB_per_formula_unit": 0.0, "dimensions_of_bonding": 3, "is_polar": false, "nearest_neighbours_Å": {"Se–O": 1.66, "Mn–O": 2.18}, "neighbours": {"Mn": "6 O (4 at 2.18 and 2 at 2.20 Å) [MnO₆ octahedron, angles 78 to 106°]", "Se": "3 O (1 at 1.66, 1 at 1.70 and 1 at 1.84 Å) [SeO₃ trigonal pyramid]", "O1": "2 Se at 1.84 Å (122° apart)", "O2": "1 Se at 1.70 Å and 2 Mn at 2.18 Å", "O3": "1 Se at 1.66 Å and 1 Mn at 2.20 Å (Se–O–Mn 126°)"}, "shortest_distances_of_other_pairs_Å": {"Mn–Mn": 3.39}, "lowest_mixture_of_other_formulas": [{"formula": "Mn3O(SeO3)3", "space_group": "C2/m", "share_of_atoms": 0.667, "formation_energy_eV_per_atom": -1.445, "structure_is_from": "the Materials Project"}, {"formula": "SeO2", "space_group": "P4_2/mbc", "share_of_atoms": 0.312, "formation_energy_eV_per_atom": -0.803, "structure_is_from": "the Materials Project"}, {"formula": "Se", "share_of_atoms": 0.021}], "energy_above_that_mixture_meV_per_atom": -22}, "measured": ["Measured at an unlisted temperature: a = 6.797 Å, b = 10.617 Å and c = 6.300 Å (Acta Chemica Scandinavica A 30, 836, 1976; COD 1537545). The relaxed volume is 1.3% larger. In the measured cell, the relaxed fractional coordinates put every atom within 0.03 Å of its measured place.", "Measured: density 4.2 g/cm³ (ZnSe2O5 type, single crystal).", "Measured: volume 14.21 Å³/atom (diffraction)."], "structure": {"cell": {"a": 6.855, "b": 10.656, "c": 6.306}, "sites": [["Mn", "4c", 0, 0.0584, 0.25], ["Se", "8d", 0.1295, 0.3445, 0.0375], ["O", "4c", 0, 0.4288, 0.25], ["O", "8d", 0.1641, 0.0681, 0.546], ["O", "8d", 0.1952, 0.2128, 0.1604]], "relaxed_in": "r²SCAN+U (U = 1.7 eV on Mn)", "before_relaxation": {"source": "a measured one from the Crystallography Open Database", "space_group": "Pbcn", "cell": {"a": 6.797, "b": 10.617, "c": 6.3}, "sites": [["Mn", "4c", 0, 0.058, 0.25], ["Se", "8d", 0.1283, 0.3444, 0.0386], ["O", "4c", 0, 0.4283, 0.25], ["O", "8d", 0.1676, 0.0683, 0.5479], ["O", "8d", 0.1955, 0.2133, 0.1558]]}}, "notes_on_the_results": {"notes": ["Through its 6 O, Mn shares edges with 2 Mn, and corners with 6 Se. Through its 3 O, Se shares corners with 3 Mn and 1 Se (Se–O–Se 122°).", "Another structure of this formula, one from the Materials Project in space group C2/c, lies 4 meV per atom above the crystal, which counts as a tie, and has nearly the same volume.", "The relaxed crystal is itself among the listed phases, one from the Materials Project, and the Materials Project or the COD lists a sample in its space group.", "Occupations of the d shells' natural orbitals, out of 1 for each spin, with U = 1.7 eV on Mn: Mn, majority 1.00 × 2, 0.99 × 3 and minority 0.08 × 2, 0.03, 0.02 × 2.", "The band gap is indirect, from the zone-boundary point k = (0.5, 0, 0) to Γ. The least direct gap lies at a point near k = (0.24, 0, 0.11). Here k is in the reciprocal axes of the conventional cell."]}, "run_times": {"relaxation_and_ground_state": ["The learned potential PET-OMat, first guess at the structure, which DFT may not use (32 atoms): 8 s on 4 vCPUs (AMD EPYC).", "r²SCAN+U single point, 5 runs (32 atoms, 24 k-points, spin-polarised): from 31 s to 46 s (both of those: light settings) on 4 vCPUs (AMD EPYC), summing to 3.2 min.", "r²SCAN+U single point, 12 runs (spin-polarised): from 12 s (32 atoms, 24 k-points, light settings) to 71 s (32 atoms, 90 k-points) on 16 vCPUs (AMD EPYC), summing to 5.1 min.", "r²SCAN+U relaxation (32 atoms, 24 k-points, spin-polarised, 7 steps): 33 s on 16 vCPUs (AMD EPYC).", "r²SCAN+U single point with band energies, 4 runs (32 atoms, 90 k-points, spin-polarised): from 32 s (bands at 6 k-points) to 51 s (bands at 29 k-points) on 16 vCPUs (AMD EPYC), summing to 2.9 min.", "Together these used 2.5 vCPU-hours."]}}